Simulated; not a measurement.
{"formula": "MgNbRu2", "space_group": "P4/mmm", "property": "plasma frequency and Fermi velocity", "method": {"name": "r²SCAN", "program": "The DFT code and BoltzTraP2 26.3.1", "known_error": "In our tests on 28 metals, its plasma frequencies missed the measured ones by 13% in the median and were mostly too high, most of all in the magnets Fe and FeSn, at 1.7 and 2.6 times the measured."}, "notes": ["BoltzTraP2 interpolated the bands from 288 irreducible k-points. The sums over the Fermi surface are at 300 K, without spin–orbit coupling. The plasma frequency is Drude's, unscreened. All electrons are taken to have one mean free path λ, which isn't calculated. Correlations that make electrons heavier are left out."], "structure": {"cell": {"a": 3.136, "c": 6.247}, "sites": [["Mg", "1a", 0, 0, 0], ["Nb", "1b", 0, 0, 0.5], ["Ru", "2h", 0.5, 0.5, 0.2606]], "relaxed_in": "r²SCAN", "starting_structure": "a calculated one from the Open Quantum Materials Database"}, "values": {"plasma_frequency_eV": 5.15, "rms_fermi_velocity_1e5_m_per_s": 5.99, "resistivity_times_mean_free_path_1e-16_ohm_m2": 11.8, "lowest_plasma_frequency_eV": 4.14, "highest_plasma_frequency_eV": 5.59, "resistivity_times_mean_free_path_along_best_axis_1e-16_ohm_m2": 10.3, "resistivity_times_mean_free_path_along_worst_axis_1e-16_ohm_m2": 17.0}, "ground_state": {"method": "r²SCAN", "program": "dft", "energy_above_hull_meV_per_atom": 0, "magnetic_order": "none"}, "notes_on_the_results": {"notes": ["The plasma frequency is 5.59 eV in the ab plane and 4.14 along c, with a root mean square of 5.15. On their own k-mesh, these sums have 0.44 states per eV and atom at the Fermi level.", "The resistivity times λ is 10.3 × 10⁻¹⁶ Ω m² in the ab plane and 17.0 along c, with a harmonic mean of 11.8."]}, "run_times": {"this_property": ["r²SCAN single point with band energies, 2 runs (4 atoms, 810 k-points): 10 s (bands at 126 k-points) and 15 s (bands at 288 k-points) on 4 vCPUs (Intel Xeon).", "BoltzTraP2, band interpolation and Boltzmann transport, 2 runs (4 atoms, 5 bands): 14 s (126 irreducible k-points) and 15 s (288 irreducible k-points) on 4 vCPUs (AMD EPYC).", "r²SCAN single point with band energies (4 atoms, 810 k-points, bands at 320 k-points): 12 s on 4 vCPUs (AMD EPYC).", "Together these used 4.4 vCPU-minutes."]}}